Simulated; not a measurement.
{"formula": "CoCrCl6", "space_group": "C2", "property": "band gap", "method": {"name": "HSE06, without phonons or spin–orbit coupling", "program": "dft", "known_error": "In our tests on 44 magnetic insulators of 3d metals, HSE06 missed the measured gap, mostly an edge of absorption, by 0.7 eV on average, and was usually too wide."}, "notes": ["The least direct gap is taken within one spin.", "If this gap lies between the filled and the empty d levels of Co, HSE06 may overstate it, since in pyrite it sets such levels over 1 eV farther apart than GW does (Zhang and Jiang, 2021, Front. Chem. 9, 747972).", "Excitations within a partly filled d shell can absorb light far below this gap.", "Coordinates of k are in the reciprocal axes of the conventional cell.", "The remaining notes are on the crystal's structure and ground state.", "r²SCAN+U+rVV10 can choose the wrong magnetic order, or give one to a crystal that really has none."], "caution": "The crystal's structure or ground state is in some doubt; see the notes after the results.", "values": {"band_gap_eV": 3.23, "gap_type": "indirect", "valence_top_at": "zone-boundary point k = (0, 1, 0)", "conduction_bottom_at": "zone-boundary point k = (0, 1, 0.5)", "least_direct_gap_eV": 3.35, "least_direct_gap_at": "zone-boundary point k = (0.5, 0.5, 0)", "sizes_of_the_largest_moments_within_atomic_spheres_μB": {"Cr": 2.74}}, "structure": {"cell": {"a": 5.866, "b": 10.159, "c": 6.026, "beta": 108.22}, "sites": [["Co", "2a", 0, 0, 0], ["Cr", "2a", 0, 0.3332, 0], ["Cl", "4c", 0.2187, 0.1617, 0.2301], ["Cl", "4c", 0.2425, 0.9923, 0.7729], ["Cl", "4c", 0.2426, 0.8461, 0.2285]], "relaxed_in": "r²SCAN+U+rVV10 (U = 2.3 eV on Co and 1 eV on Cr)", "starting_structure": "a calculated one from the Open Quantum Materials Database"}, "ground_state": {"method": "r²SCAN+U+rVV10", "program": "dft", "energy_above_hull_meV_per_atom": 46, "band_gap_eV": 1.97, "magnetic_order": "ferromagnetic", "kind_of_order_is_decided_in_this_method": false}, "notes_on_the_results": {"notes": ["Both edges belong to the majority spin.", "The remaining notes are on the crystal's structure and ground state.", "The magnetic order is undecided, since the lowest states are too close to rank with confidence.", "The gap depends on the order: in r²SCAN+U+rVV10 and on the same k-points, another state, with opposed spins and no net moment, has a gap that is 0.15 eV wider."]}, "run_times": {"this_property": ["HSE06 single point with band energies (8 atoms, 48 k-points, bands at 5 k-points, spin-polarised): 93 s on 16 vCPUs (Intel Xeon)."]}}